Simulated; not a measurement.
{"formula": "VMn3Ni12", "space_group": "P4/mmm", "property": "orbital make-up of the electronic states", "method": {"name": "r²SCAN, with Löwdin's projections of the states", "program": "our DFT code", "known_error": "In our tests on 61 crystals, our DFT code and VASP agreed within 0.05 eV on a centre and 1 point on a share nine times in ten, but another choice of orbitals often changes a share by 10 to 60% of itself, and typically moves a centre by 0.1 eV, or by 0.3 for an early metal's d and 0.7 for a metal's p."}, "notes": ["Our DFT code projects the states on free atoms' orbitals, made orthogonal by Löwdin's method, and our own script averages over energy, so counts and shares are approximate.", "A shell's centre is the mean energy of the middle 80% of its filled states, over all its element's atoms, and its marks are the means around their 10% and 90% points. Its count includes its share of the bonds, so a formally empty shell has one too.", "Energies are from the Fermi level, and states are counted down to −12 eV, or −17 for V 3d. A shell may have gaps between its marks, so its centre is a mean and needn't be a level. Weight in a distant band can pull a mark far out, and the centre too.", "Densities of states are of both spins, and are converged to about 5%, except beside narrow peaks and in dips. Those at the Fermi level are averaged over about 0.1 eV, so beside a steep edge they take in its tail.", "The rest of the states lies in shells that aren't named, such as most elements' outer s, or in no orbital, as between the atoms. Most metals' empty p shells aren't projected on, so their neighbours' counts and shares take in part of that weight.", "The remaining notes are on the crystal's structure and ground state.", "r²SCAN can give a metal moments that are too large, or that the real one lacks, and can choose the wrong order."], "caution": "The crystal's structure or ground state is in some doubt; see the notes after the results.", "values": {"filled_shells": {"V 3d": {"electrons_per_atom": 3.9, "centre_eV": -2.81, "lower_mark_eV": -4.8, "upper_mark_eV": -0.7}, "Mn 3d": {"electrons_per_atom": 5.7, "centre_eV": -2.63, "lower_mark_eV": -4.7, "upper_mark_eV": -0.8}, "Ni 3d": {"electrons_per_atom": 8.8, "centre_eV": -2.24, "lower_mark_eV": -4.1, "upper_mark_eV": -0.8}}, "states_at_the_fermi_level_per_eV_per_atom": 0.55, "mean_states_per_eV_per_atom_in_ranges_from_the_fermi_level": {"−1.5 to 0 eV": 1.7, "−0.3 to 0 eV": 0.5, "0 to 0.3 eV": 0.6, "0 to 1.5 eV": 0.66}, "shares_at_the_fermi_level_percent": {"Ni 3d": 68, "V 3d": 11, "Mn 3d": 7, "the rest": 15}, "states_at_the_fermi_level_per_eV_per_atom_of_its_element": {"V 3d": 0.95, "Mn 3d": 0.21, "Ni 3d": 0.5}}, "structure": {"cell": {"a": 3.542, "c": 14.16}, "sites": [["V", "1a", 0, 0, 0], ["Mn", "1b", 0, 0, 0.5], ["Mn", "2g", 0, 0, 0.2508], ["Ni", "1c", 0.5, 0.5, 0], ["Ni", "1d", 0.5, 0.5, 0.5], ["Ni", "2h", 0.5, 0.5, 0.2471], ["Ni", "4i", 0, 0.5, 0.121], ["Ni", "4i", 0, 0.5, 0.3745]], "relaxed_in": "r²SCAN", "starting_structure": "a calculated one from the Alexandria database"}, "ground_state": {"method": "r²SCAN", "program": "our DFT code", "energy_above_hull_meV_per_atom": 6, "magnetic_order": "antiferromagnetic", "kind_of_order_is_decided_in_this_method": false}, "notes_on_the_results": {"notes": ["Within 1.5 eV of the Fermi level the density of states, per eV and atom and averaged over about 0.1 eV, is highest (2.66) at −1.40 eV. Within 1.5 eV of the Fermi level it is lowest (0.49) at +1.25 eV.", "The remaining notes are on the crystal's structure and ground state.", "The magnetic order is undecided, since the lowest states are too close to rank with confidence."]}, "run_times": {"this_property": ["Our DFT code, r²SCAN single point with density of states (32 atoms, 300 k-points, 1,083-point k-mesh for the density of states, spin-polarised): 2.9 min on 16 vCPUs (AMD EPYC)."]}}